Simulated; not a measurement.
{"formula": "Ba4Mn2O7", "space_group": "Cmce", "property": "phonon spectrum", "method": {"name": "harmonic phonons by finite displacements in r²SCAN+U", "program": "The DFT code for the forces and phonopy 4.13 for the interpolation, with our own scripts for the force constants and sums", "known_error": "In our tests of r²SCAN on magnetic insulators, mostly with a U, the highest optical frequency at Γ, without any longitudinal shift, was typically 1% from the measured one and at worst 35% (17 crystals), and the entropy, which lacks the spins' part, up to 22% too low (4)."}, "notes": ["The force constants are from frozen waves at 6 distinct wavevectors, on a superlattice that is at least 11 Å across.", "The LO–TO splitting is from Born charges and ε∞ found by perturbation theory with PBEsol+U, on the crystal as relaxed in PBEsol+U, with a U of 3.9 eV on Mn, so the longitudinal modes and the highest frequency are less sure than the rest.", "The optical frequencies at Γ are without the shift of the longitudinal modes.", "The sums over the modes are given whether or not the crystal survives to each temperature, and leave out anharmonicity, thermal expansion and the spins' part.", "An instability between the calculated wavevectors could be missed, as could a weak one to a uniform strain.", "The Debye temperature is that of a Debye spectrum with the same mean frequency, and can lie far from the usual one, which rests on the sound waves.", "The dispersion's lines are in the reciprocal axes of the conventional cell, and run from Γ up to the wave that doubles the primitive cell. A point with * is interpolated, which is least sure for the lowest branches, and can make a real mode imaginary. At ζ = 0 the longitudinal modes have their shift for that direction.", "Wavevectors q are in the reciprocal axes of the conventional cell.", "The remaining notes are on the crystal's structure and ground state.", "In our tests on oxides, the gap in r²SCAN with a U missed measured ones by 0.5 eV on average, and was about as often too wide as too narrow.", "r²SCAN+U can choose the wrong magnetic order, or give one to a crystal that really has none."], "structure": {"cell": {"a": 13.134, "b": 5.714, "c": 11.303}, "sites": [["Ba", "16g", 0.1457, 0.2384, 0.1271], ["Mn", "8f", 0, 0.2398, 0.8714], ["O", "4a", 0, 0, 0], ["O", "8f", 0, 0.0011, 0.2672], ["O", "16g", 0.148, 0.2354, 0.384]], "relaxed_in": "r²SCAN+U (U = 1.7 eV on Mn)", "starting_structure": "a guess, made by putting other elements into another crystal's structure, and relaxing or resizing it with learned potentials"}, "values": {"has_imaginary_modes": false, "highest_frequency_cm-1": 614, "optical_frequencies_at_gamma_cm-1": [67, 72, 79, 82, 88, 94, 94, 95, 97, 101, 104, 110, 111, 112, 113, 118, 123, 124, 126, 132, 148, 148, 154, 163, 167, 176, 184, 185, 189, 192, 196, 200, 206, 212, 214, 219, 223, 224, 231, 234, 244, 247, 255, 271, 273, 290, 305, 323, 329, 338, 353, 360, 369, 372, 375, 387, 389, 402, 404, 415, 415, 418, 431, 433, 437, 445, 449, 466, 477, 488, 531, 537, 572, 601, 613], "highest_longitudinal_frequency_at_gamma_cm-1": 614, "frequencies_at_zone_boundary_cm-1": {"q = (0, 0, 1/2)": [40, 40, 41, 41, 73, 73, 90, 90, 92, 92, 94, 94, 100, 100, 104, 104, 112, 112, 117, 117, 134, 134, 138, 138, 155, 155, 177, 177, 182, 182, 193, 193, 196, 196, 207, 207, 211, 211, 219, 219, 227, 227, 247, 247, 258, 258, 263, 263, 295, 295, 331, 331, 356, 356, 372, 372, 381, 381, 395, 395, 400, 400, 418, 418, 422, 422, 435, 435, 448, 448, 473, 473, 534, 534, 569, 569, 610, 610], "q = (1, 0, 0)": [51, 53, 73, 76, 77, 87, 91, 91, 91, 95, 98, 100, 102, 104, 105, 105, 118, 123, 124, 127, 129, 129, 130, 130, 144, 153, 153, 169, 172, 184, 189, 189, 192, 194, 205, 209, 215, 217, 221, 221, 222, 234, 235, 241, 249, 253, 276, 278, 290, 304, 321, 329, 333, 347, 357, 363, 364, 371, 374, 388, 398, 400, 400, 412, 415, 428, 433, 443, 486, 492, 496, 515, 527, 544, 557, 579, 600, 614], "q = (1, 0, 1/2)": [69, 69, 70, 70, 76, 76, 80, 80, 98, 98, 103, 103, 104, 104, 115, 115, 118, 118, 122, 122, 124, 124, 130, 130, 153, 153, 164, 164, 174, 174, 186, 186, 197, 197, 205, 205, 217, 217, 220, 220, 226, 226, 251, 251, 262, 262, 266, 266, 294, 294, 332, 332, 341, 341, 355, 355, 369, 369, 387, 387, 395, 395, 406, 406, 421, 421, 450, 450, 454, 454, 529, 529, 535, 535, 567, 567, 608, 608], "q = (1/2, 1/2, 1/2)": [74, 74, 82, 82, 82, 82, 85, 85, 87, 87, 92, 92, 102, 102, 102, 102, 118, 118, 127, 127, 133, 133, 139, 139, 159, 159, 177, 177, 177, 177, 193, 193, 195, 195, 224, 224, 238, 238, 244, 244, 246, 246, 259, 259, 265, 265, 271, 271, 284, 284, 319, 319, 342, 342, 373, 373, 385, 385, 394, 394, 406, 406, 410, 410, 437, 437, 443, 443, 474, 474, 482, 482, 500, 500, 590, 590, 600, 600], "q = (1/2, 1/2, 0)": [77, 77, 79, 79, 81, 81, 82, 82, 91, 91, 97, 97, 100, 100, 108, 108, 112, 112, 121, 121, 128, 128, 149, 149, 160, 160, 174, 174, 183, 183, 187, 187, 202, 202, 211, 211, 233, 233, 238, 238, 248, 248, 264, 264, 271, 271, 274, 274, 280, 280, 318, 318, 345, 345, 374, 374, 379, 379, 395, 395, 405, 405, 410, 410, 435, 435, 448, 448, 472, 472, 483, 483, 503, 503, 581, 581, 608, 608]}, "dispersion_cm-1": {"(ζ, 0, 0)": {"ζ = 0": [0, 0, 0, 67, 72, 79, 82, 88, 94, 94, 95, 97, 101, 104, 110, 111, 112, 113, 119, 123, 124, 126, 132, 148, 148, 154, 163, 167, 184, 185, 186, 192, 196, 200, 206, 212, 214, 219, 220, 223, 228, 231, 234, 244, 247, 255, 271, 273, 290, 305, 323, 329, 338, 353, 360, 369, 371, 375, 387, 389, 402, 404, 415, 415, 422, 431, 437, 445, 449, 466, 477, 488, 531, 537, 572, 573, 601, 613], "ζ = 1/2*": [31, 32, 64, 74, 75, 84, 84, 84, 88, 93, 96, 100, 100, 102, 107, 110, 115, 120, 121, 122, 125, 126, 131, 142, 146, 153, 158, 167, 182, 187, 188, 189, 193, 199, 208, 211, 214, 215, 220, 222, 228, 229, 235, 243, 247, 253, 274, 276, 290, 305, 323, 329, 341, 353, 354, 365, 371, 374, 380, 389, 395, 402, 406, 408, 408, 428, 438, 448, 468, 486, 490, 498, 530, 538, 567, 576, 601, 614], "ζ = 1": [51, 53, 73, 76, 77, 87, 91, 91, 91, 95, 98, 100, 102, 104, 105, 105, 118, 123, 124, 127, 129, 129, 130, 130, 144, 153, 153, 169, 172, 184, 189, 189, 192, 194, 205, 209, 215, 217, 221, 221, 222, 234, 235, 241, 249, 253, 276, 278, 290, 304, 321, 329, 333, 347, 357, 363, 364, 371, 374, 388, 398, 400, 400, 412, 415, 428, 433, 443, 486, 492, 496, 515, 527, 544, 557, 579, 600, 614]}, "(0, ζ, 0)": {"ζ = 0": [0, 0, 0, 67, 72, 79, 82, 88, 94, 94, 95, 97, 101, 104, 110, 111, 112, 113, 119, 123, 124, 128, 132, 148, 154, 163, 167, 176, 184, 185, 189, 192, 192, 196, 200, 208, 212, 214, 219, 223, 224, 232, 234, 244, 247, 255, 271, 273, 290, 305, 323, 338, 353, 360, 369, 371, 375, 387, 389, 395, 404, 407, 415, 415, 418, 432, 433, 437, 445, 449, 466, 477, 488, 537, 548, 601, 613, 614], "ζ = 1/2*": [72, 76, 78, 81, 81, 81, 82, 87, 88, 92, 95, 96, 97, 107, 108, 108, 114, 116, 118, 127, 127, 130, 147, 147, 157, 162, 170, 177, 183, 184, 186, 188, 200, 201, 204, 221, 230, 235, 237, 240, 246, 249, 264, 265, 266, 274, 274, 274, 279, 281, 318, 318, 344, 346, 371, 373, 375, 387, 392, 398, 399, 401, 421, 422, 428, 438, 443, 460, 465, 467, 473, 491, 500, 504, 581, 582, 606, 609], "ζ = 1": [51, 53, 73, 76, 77, 87, 91, 91, 91, 95, 98, 100, 102, 104, 105, 105, 118, 123, 124, 127, 129, 129, 130, 130, 144, 153, 153, 169, 172, 184, 189, 189, 192, 194, 205, 209, 215, 217, 221, 221, 222, 234, 235, 241, 249, 253, 276, 278, 290, 304, 321, 329, 333, 347, 357, 363, 364, 371, 374, 388, 398, 400, 400, 412, 415, 428, 433, 443, 486, 492, 496, 515, 527, 544, 557, 579, 600, 614]}, "(0, 0, ζ)": {"ζ = 0": [0, 0, 0, 67, 72, 79, 82, 88, 94, 94, 95, 97, 101, 104, 110, 111, 112, 113, 119, 123, 124, 126, 132, 148, 148, 163, 167, 176, 184, 185, 189, 192, 196, 196, 200, 206, 212, 214, 219, 224, 227, 231, 234, 244, 247, 255, 271, 273, 290, 305, 329, 335, 351, 360, 369, 371, 375, 387, 389, 395, 402, 404, 415, 418, 419, 431, 433, 437, 445, 449, 466, 477, 531, 537, 557, 572, 604, 613], "ζ = 1/4*": [20, 22, 38, 58, 59, 85, 87, 91, 93, 95, 96, 98, 99, 100, 104, 108, 111, 115, 117, 118, 129, 131, 134, 145, 151, 162, 167, 178, 183, 189, 189, 192, 195, 197, 199, 208, 214, 215, 216, 222, 225, 230, 240, 248, 249, 257, 267, 271, 291, 302, 329, 334, 352, 358, 369, 374, 375, 385, 391, 397, 401, 402, 417, 418, 420, 427, 434, 436, 446, 449, 469, 476, 532, 536, 561, 572, 606, 613], "ζ = 1/2": [40, 40, 41, 41, 73, 73, 90, 90, 92, 92, 94, 94, 100, 100, 104, 104, 112, 112, 117, 117, 134, 134, 138, 138, 155, 155, 177, 177, 182, 182, 193, 193, 196, 196, 207, 207, 211, 211, 219, 219, 227, 227, 247, 247, 258, 258, 263, 263, 295, 295, 331, 331, 356, 356, 372, 372, 381, 381, 395, 395, 400, 400, 418, 418, 422, 422, 435, 435, 448, 448, 473, 473, 534, 534, 569, 569, 610, 610]}}, "density_of_states": {"bin_width_cm-1": 40, "percent_of_modes": [0, 5, 18, 9, 10, 10, 9, 3, 4, 9, 7, 5, 3, 1, 2, 2]}, "mean_frequency_cm-1": 262, "mean_frequency_by_element_cm-1": {"Ba": 109, "Mn": 283, "O": 343}, "debye_temperature_of_the_mean_frequency_K": 503, "widest_gap_cm-1": 0, "zero_point_energy_meV_per_atom": 48.7, "vibrational_free_energy_meV_per_atom": {"50 K": 48, "100 K": 46, "200 K": 32, "298 K": 10, "600 K": -98, "1000 K": -299}, "vibrational_entropy_J_per_K_mol_atoms": {"50 K": 2.2, "100 K": 7.6, "200 K": 17.9, "298 K": 25.8, "600 K": 41.8, "1000 K": 54.2}, "isochoric_heat_capacity_J_per_K_mol_atoms": {"50 K": 4.8, "100 K": 11.1, "200 K": 18.3, "298 K": 21.3, "600 K": 23.9, "1000 K": 24.6}, "isochoric_specific_heat_at_298_K_J_per_g_K": 0.359, "mean_on_site_force_constant_N_per_m": {"Ba": 111, "Mn": 308, "O": 128}, "rms_displacement_along_one_axis_at_298_K_Å": {"Ba": 0.08, "Mn": 0.067, "O": 0.091}, "rms_displacement_along_one_axis_at_0_K_Å": {"Ba": 0.035, "Mn": 0.037, "O": 0.061}, "rms_displacement_by_axis_at_298_K_Å": {"Ba": {"a": 0.075, "b": 0.083, "c": 0.081}, "Mn": {"a": 0.067, "b": 0.066, "c": 0.066}, "O": {"a": 0.085, "b": 0.095, "c": 0.094}}}, "ground_state": {"method": "r²SCAN+U", "program": "dft", "energy_above_hull_meV_per_atom": 0, "magnetic_order": "antiferromagnetic"}, "notes_on_the_results": {"notes": ["The zone's boundary is listed only where a wave doubles the cell. The softest mode there has 73% of its kinetic energy on Ba, 14% on O and 13% on Mn, and moves the atoms mostly along a.", "The spectrum has no gap wider than 6 cm⁻¹.", "The forces are those of its calculated antiferromagnetic order at 0 K."]}, "run_times": {"this_property": ["r²SCAN+U single point, 100 runs (spin-polarised): from 36 s (26 atoms, 64 k-points) to 1.8 min (52 atoms, 32 k-points) on 16 vCPUs (AMD EPYC), summing to 2.1 h.", "PBEsol+U single point, 2 runs (26 atoms, 24 k-points, spin-polarised): 27 to 38 s each on 4 vCPUs (AMD EPYC).", "PBEsol+U single point (26 atoms, 120 k-points, spin-polarised): 47 s on 16 vCPUs (AMD EPYC).", "PBEsol+U search for the lowest filling of the orbitals (26 atoms, 12 k-points, spin-polarised, light settings): 22 s on 4 vCPUs (AMD EPYC).", "PBEsol+U relaxation (26 atoms, 24 k-points, spin-polarised, 5 steps): 21 s on 16 vCPUs (AMD EPYC).", "PBEsol+U single point with band energies, 2 runs (26 atoms, 120 k-points, spin-polarised): 29 s (bands at 13 k-points) and 46 s (bands at 50 k-points) on 16 vCPUs (AMD EPYC).", "PBEsol+U DFPT permittivity and Born charges with their ground state (26 atoms, 48 k-points, further k-points of its own for the field's response, spin-polarised): 46 s on 16 vCPUs (AMD EPYC).", "phonopy, phonon spectrum and thermal properties from given force constants (26 atoms): 5 s on 4 vCPUs (AMD EPYC).", "phonopy, phonon density of states from given force constants (26 atoms): 3 s on 4 vCPUs (AMD EPYC).", "phonopy, phonon dispersion from given force constants (26 atoms): 2 s on 4 vCPUs (AMD EPYC).", "Together these used 34 vCPU-hours."]}}